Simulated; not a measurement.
{"formula": "BaNi6Al12", "space_group": "R-3m", "property": "relaxed structure and formation energy", "method": {"name": "r²SCAN", "program": "dft", "known_error": "On alloys and other crystals with few anions or none in our tests, it missed measured formation enthalpies by 0.05 eV per atom and volumes by 1.5% on average. Its competing phases and elements may have used any of our builds. Put on one zero, their energies agreed within 0.13 meV per atom in nine of ten, but about one magnetic run in fifty ended in another state."}, "notes": ["A learned potential took the relaxation's first steps, and DFT finished it. No distortion of lower symmetry was looked for, except any that an order of spins or orbitals brings, so the crystal may be unstable against one.", "The hull is built from a list of measured and predicted phases of these elements, in the same method. Most of those were relaxed by a learned potential and then loosely by DFT, which in a few left the potential's cell as it was.", "In our tests the cohesive energies of 22 transition metals missed by 0.4 eV per atom on average, and a compound carries its elements' errors in proportion.", "The states at the Fermi level are averaged over about 0.1 eV.", "A label such as Al1 counts that element's sites, in the structure's order.", "The formation energy is relative to bcc Ba, ferromagnetic fcc Ni and fcc Al.", "Our list of phases has no other structure of this formula, so none was compared."], "structure": {"cell": {"a": 11.032, "c": 8.41}, "sites": [["Ba", "3a", 0, 0, 0], ["Ni", "18h", 0.1397, 0.8603, 0.599], ["Al", "18g", 0.3762, 0, 0.5], ["Al", "18h", 0.0903, 0.9097, 0.342]], "relaxed_in": "r²SCAN", "before_relaxation": {"source": "a calculated one from the Alexandria database", "space_group": "R-3m", "cell": {"a": 11.107, "c": 8.485}, "sites": [["Ba", "3a", 0, 0, 0], ["Ni", "18h", 0.1407, 0.8593, 0.5977], ["Al", "18g", 0.3773, 0, 0.5], ["Al", "18h", 0.0893, 0.9107, 0.3416]]}}, "values": {"formation_energy_eV_per_atom": -0.477, "energy_above_hull_meV_per_atom": 88, "cohesive_energy_eV_per_atom": 4.32, "band_gap_eV": 0.0, "states_at_fermi_level_per_eV_per_atom": 0.24, "unenhanced_sommerfeld_coefficient_mJ_per_K2_per_mol_of_atoms": 0.56, "density_g_per_cm3": 4.57, "volume_Å3_per_atom": 15.55, "magnetic_order": "none", "dimensions_of_bonding": 3, "is_polar": false, "nearest_neighbours_Å": {"Ni–Al": 2.36, "Ba–Al": 3.35}, "neighbours": {"Ba": "18 Al (6 at 3.35 and 12 at 3.74 Å) and 6 Ni at 3.74 Å", "Ni": "8 Al (7 at 2.36 to 2.45 and 1 at 3.04 Å), 2 Ni at 3.15 Å and 1 Ba at 3.74 Å", "Al1": "4 Ni (2 at 2.42 and 2 at 2.45 Å), 7 Al at 2.73 to 3.09 Å and 2 Ba at 3.74 Å", "Al2": "4 Ni (1 at 2.36, 2 at 2.40 and 1 at 3.04 Å), 9 Al at 2.75 to 3.17 Å and 1 Ba at 3.35 Å"}, "lowest_mixture_of_other_formulas": [{"formula": "Ni2Al3", "space_group": "P-3m1", "share_of_atoms": 0.789, "formation_energy_eV_per_atom": -0.64, "structure_is_from": "the Materials Project"}, {"formula": "BaAl4", "space_group": "I4/mmm", "share_of_atoms": 0.138, "formation_energy_eV_per_atom": -0.28, "structure_is_from": "the Materials Project"}, {"formula": "Ba21Al40", "space_group": "P31m", "share_of_atoms": 0.073, "formation_energy_eV_per_atom": -0.298, "structure_is_from": "the Materials Project"}], "energy_above_that_mixture_meV_per_atom": 88}, "notes_on_the_results": {"notes": ["No lower state came from starting with parallel spins."]}, "run_times": {"relaxation_and_ground_state": ["The learned potential PET-OMat, first guess at the structure, which DFT may not use (19 atoms): 10 s on 4 vCPUs (AMD EPYC).", "r²SCAN single point, 2 runs (19 atoms): 13 s (5×5×5 k-mesh, light settings) and 20 s (28 k-points, spin-polarised) on 4 vCPUs (Intel Xeon).", "r²SCAN single point, 3 runs (19 atoms): from 8 s (5×5×5 k-mesh, spin-polarised, light settings) to 23 s (7×7×7 k-mesh) on 16 vCPUs, summing to 40 s.", "r²SCAN relaxation (19 atoms, 175 k-points, 6 steps): 11 s on 16 vCPUs (AMD EPYC).", "r²SCAN single point with band energies (19 atoms, 180 k-points, bands at 94 k-points): 8 s on 16 vCPUs (AMD EPYC).", "Together these used 19 vCPU-minutes."]}}